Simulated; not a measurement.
{"formula": "Cu2ZnIrO6", "space_group": "R3", "property": "band gap", "method": {"name": "HSE06, without phonons or spin–orbit coupling", "program": "dft", "known_error": "In our tests on 44 magnetic insulators of 3d metals, HSE06 missed the measured gap, mostly an edge of absorption, by 0.7 eV on average, and was usually too wide."}, "notes": ["HSE06's band edges were sought on its k-mesh, at points where the ground state's bands lie at or near their edges, and where its own levels pointed to a narrower gap. So a place that symmetry doesn't fix is usually taken from those bands, and is only rough.", "HSE06 with spin–orbit coupling isn't set up here for magnets.", "Spin–orbit coupling, which is left out, may change this gap.", "An atomic sphere holds only a third to three quarters of a 4d or 5d ion's spin.", "Coordinates of k are in the reciprocal axes of the conventional cell.", "The remaining notes are on the crystal's structure and ground state.", "r²SCAN binds monovalent Cu in oxides too weakly against divalent Cu and the metal, by about 0.1 eV for each Cu atom in our test against measurement. So it makes Cu₂O unstable against CuO and Cu, though the real one is stable.", "Without a U, r²SCAN can turn an insulating oxide or halide with moments into a metal.", "The magnetic orders were compared without spin–orbit coupling, which is strong on Ir, and can change which is lowest.", "r²SCAN can give a metal moments that are too large, or that the real one lacks, and can choose the wrong order."], "caution": "Some of these results are doubtful; see the notes after them.", "values": {"band_gap_eV": 0.67, "gap_type": "direct", "valence_top_at": "near k = (0.48, −0.25, 0.51)", "conduction_bottom_at": "near k = (0.48, −0.25, 0.51)", "least_direct_gap_eV": 0.67, "band_gap_with_spin_orbit_eV": null, "sizes_of_the_largest_moments_within_atomic_spheres_μB": {"Cu": 1.01, "Ir": 0.64}}, "structure": {"cell": {"a": 5.074, "c": 13.63}, "sites": [["Cu", "3a", 0, 0, 0], ["Cu", "3a", 0, 0, 0.4859], ["Zn", "3a", 0, 0, 0.2086], ["Ir", "3a", 0, 0, 0.6882], ["O", "9b", 0.0153, 0.7073, 0.5958], ["O", "9b", 0.0241, 0.3474, 0.7574]], "relaxed_in": "r²SCAN", "starting_structure": "a calculated one from the Alexandria database"}, "ground_state": {"method": "r²SCAN", "program": "dft", "energy_above_hull_meV_per_atom": 80, "band_gap_eV": 0.0, "band_gap_with_spin_orbit_eV": 0.0, "magnetic_order": "ferrimagnetic"}, "notes_on_the_results": {"notes": ["Both edges belong to the minority spin.", "HSE06 can hold up moments and open a false gap in a compound of a 4d or 5d metal that is really a metal, as many ruthenates and molybdates are.", "The structure was relaxed as a metal's, since r²SCAN leaves it no gap.", "The remaining notes are on the crystal's structure and ground state.", "Spin–orbit coupling takes the ground state's density of states at the Fermi level from 0.13 to 0.16 per eV per atom."]}, "run_times": {"this_property": ["HSE06 single point with band energies (10 atoms, 196 k-points, bands at 13 k-points, spin-polarised): 63 s on 16 vCPUs (AMD EPYC).", "PBEsol+U single point, 7 runs (10 atoms, 3×3×3 k-mesh, spin-polarised): 6 to 9 s each on 4 vCPUs (AMD EPYC), summing to 52 s.", "PBEsol+U search for the lowest filling of the orbitals (10 atoms, 3×3×3 k-mesh, spin-polarised, light settings): 13 s on 4 vCPUs (AMD EPYC).", "HSE06 single point with band energies, 4 runs (10 atoms, 196 k-points, spin-polarised): from 66 s (bands at 14 k-points) to 1.7 min (bands at 13 k-points) on 16 vCPUs (AMD EPYC), summing to 5.6 min.", "Together these used 1.9 vCPU-hours."]}}